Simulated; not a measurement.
{"material": "amorphous SiO₂/largely crystalline HfO₂ with an oxide layer of 75% Sn and 25% Al", "family": "dipole layers between amorphous silica and largely crystalline hafnia", "design": {"dopant": "Sn", "codopant": "Al", "share": 25}, "added_cations_1e14_per_cm2": {"Al": 1.81, "Sn": 5.44}, "method": "Learned potentials made this structure. NEP89 quenched the two films, and PET-MAD relaxed them, and then, with every mass set to 25 u, melted the middle of the stack at 5000 K, held it at 3200 K for 4.5 ps, cooled it to 1400 K in 9 ps and then to 100 K, and relaxed it. r²SCAN at 500 eV (PAW, Γ point, dipole correction) then relaxed it for up to 12 steps, towards 0.12 eV/Å. Atoms tagged 0 stayed where the potentials put them, and those tagged 2 moved as one body. The undoped stacks' and crystalline oxides' values were calculated beforehand in the DFT code, with the same PAW files. A threshold shift is the vacuum step of a blank, which is the same stack with a layer of HfO₂, less this stack's.", "check_against_measurements": "This method missed its check: for six elements, differences between mean shifts were 0.32 V off, where 0.25 was allowed and predicting no change gives 0.44. That supports a large change's direction, and not its size. The other quantities are unchecked. Measured with Al alone, in other stacks: +40 mV for each 10¹⁴/cm² (Suarez-Segovia et al., IEEE Electron Device Letters), and +0.12 V for 0.56 nm of its oxide (Zheng et al., IEEE Transactions on Electron Devices, 2022). No measured shift was compared for Sn.", "limits": "There is no silicon channel, gate metal or fixed charge, and the layer was put at the interface by hand. The potentials have no explicit long-range electrostatics. PET-MAD's energies favour large dipoles more than r²SCAN's do, so it probably exaggerates differences between layers. The slab's free faces can set its gap. The melt's height is fixed by an assumed volume for each oxide, which the added thickness mostly repeats.", "note": "This is one small glass. Its step scatters from glass to glass by 0.6 to 1.2 V, depending on the layer, so only the mean of many is a prediction. A state's shares are as the DFT code divides it among the atoms, and another division would give other shares.", "zero_of_the_shifts": "The blank only adds HfO₂ to HfO₂, which should shift nothing, yet its vacuum step lies 0.26 ± 0.05 V from that of the stack with no layer, for an unknown cause. So the zero of these shifts is unsure by about that much, and those from the blank were mostly more negative than the measured ones.", "threshold_shift_of_all_cells_V": {"mean": 0.015, "standard_error": 0.067, "cells": 117, "mean_from_the_stack_with_no_layer": 0.282}, "r2SCAN": {"vacuum_step_hafnia_less_silica_eV": -2.18, "slab_gap_eV": 2.885, "highest_filled_state_shares": {"Si": 0.01, "O": 0.96, "Hf": 0.01, "Sn": 0.02, "Al": 0.0}, "lowest_empty_state_shares": {"Si": 0.03, "O": 0.59, "Hf": 0.05, "Sn": 0.33, "Al": 0.01}, "threshold_shift_V": 0.385, "largest_force_left_eV_per_angstrom": 0.088, "dopants": {"Al": {"effective_coordination_number": 3.92, "oxygen_bond_angstrom": 1.75, "share_of_its_oxygens_on_Si": 0.38, "share_of_its_oxygens_on_Hf": 0.38}, "Sn": {"effective_coordination_number": 4.61, "oxygen_bond_angstrom": 2.011, "share_of_its_oxygens_on_Si": 0.5, "share_of_its_oxygens_on_Hf": 0.42}}, "Si_O_Si_bridges": 40, "oxygens_on_one_Si": 16, "O_O_bonds": 0}, "structure_from_the_learned_potentials": {"cell_angstrom": [10.5, 10.5, 29.0], "elements": "Si O O Si O O Si O O O O O O O O O O O Si Si O Si O O O O Si Si O O Si O O Si Si O Si O Si Si O O O O Si Si O O O O O O O Si Si O O O Si Si Si O O Si O O O Si O O O Si O O O O Hf O O O O Hf O O O O Hf O O O O O O Hf O Hf O O Hf O O O O Hf Hf Hf Hf Hf O Hf Hf Hf Hf O Hf Hf Hf O Hf O O O O Hf O Hf O O O O O O O O O O Hf O O Hf O Hf O O Sn Sn O Sn Sn O O Al O O O Sn O Al O O O O Sn O O O O", "tags": "00100110100011011001000010011011101100100111100001101101110010010111010111121121111211222212122221221222112121112122112211122111221212221122211211111111111111111111111", "positions_angstrom": [[9.808, 4.388, 5.958], [6.827, 3.411, 7.752], [9.036, 7.742, 15.616], [0.954, 9.727, 6.406], [6.502, 7.398, 5.41], [4.894, 6.874, 9.875], [2.952, 4.478, 9.139], [2.878, 5.903, 8.314], [8.511, 7.381, 9.78], [0.759, 0.532, 5.42], [5.803, 4.938, 5.962], [9.678, 7.114, 7.414], [3.074, 3.166, 13.271], [7.287, 6.954, 13.761], [9.866, 4.404, 7.573], [2.93, 8.292, 9.165], [8.507, 1.496, 11.863], [4.779, 7.23, 7.247], [6.358, 0.833, 6.394], [5.813, 6.245, 13.872], [8.28, 4.0, 5.564], [10.03, 7.358, 5.85], [0.396, 3.266, 5.465], [7.738, 0.859, 7.292], [6.024, 4.598, 10.24], [0.888, 8.255, 5.724], [6.811, 3.658, 6.156], [9.831, 6.786, 10.558], [1.895, 9.995, 10.846], [4.859, 0.7, 7.11], [10.39, 4.072, 9.064], [8.766, 9.228, 13.334], [6.879, 9.264, 17.549], [3.263, 0.778, 7.544], [5.92, 3.429, 9.112], [3.417, 4.881, 10.672], [3.914, 7.117, 8.59], [10.159, 9.804, 7.428], [8.078, 8.228, 14.38], [6.037, 6.415, 6.605], [4.265, 3.652, 8.571], [0.184, 4.011, 12.432], [6.754, 2.223, 9.911], [1.511, 3.744, 9.005], [4.89, 5.58, 10.869], [0.844, 1.93, 6.27], [7.196, 6.24, 7.764], [6.655, 10.052, 5.412], [10.175, 5.834, 5.284], [1.719, 2.012, 11.092], [10.35, 5.469, 9.847], [2.39, 1.992, 6.833], [0.447, 7.936, 10.288], [2.756, 0.897, 10.633], [7.415, 8.677, 5.807], [5.212, 5.953, 12.405], [9.343, 3.093, 9.832], [3.185, 0.962, 9.106], [9.21, 0.554, 7.939], [8.287, 7.394, 8.182], [8.33, 1.891, 10.315], [6.299, 2.237, 5.549], [8.869, 8.301, 5.162], [1.981, 8.396, 10.465], [10.222, 1.77, 7.47], [8.126, 4.302, 12.959], [4.917, 7.21, 14.818], [4.879, 1.993, 16.717], [7.6, 8.695, 7.449], [8.915, 0.568, 9.512], [2.43, 9.941, 7.074], [9.587, 5.02, 13.037], [2.659, 6.242, 19.832], [8.574, 1.35, 14.626], [4.037, 8.646, 19.047], [6.261, 9.127, 23.826], [9.601, 5.064, 16.521], [1.443, 1.349, 18.184], [2.763, 9.13, 23.828], [7.923, 5.63, 17.765], [9.188, 8.03, 19.296], [8.32, 2.007, 19.833], [6.885, 9.18, 15.09], [4.507, 6.724, 21.824], [6.511, 2.917, 19.618], [0.297, 6.489, 17.461], [4.506, 2.726, 23.4], [9.759, 6.688, 23.785], [1.009, 9.449, 22.015], [2.759, 3.875, 23.838], [5.294, 6.512, 17.577], [6.257, 1.434, 23.771], [6.162, 5.515, 20.191], [2.76, 0.064, 22.295], [1.002, 1.479, 21.815], [6.261, 0.065, 22.298], [4.505, 1.474, 21.814], [1.263, 8.656, 18.41], [9.761, 0.068, 22.301], [9.761, 9.132, 23.833], [9.814, 5.646, 20.161], [4.51, 9.447, 22.009], [8.01, 1.478, 21.819], [4.511, 7.98, 23.405], [7.954, 6.426, 19.682], [0.771, 6.927, 19.452], [1.007, 2.726, 23.405], [2.792, 10.001, 18.352], [6.254, 3.875, 23.828], [0.295, 8.474, 16.429], [7.78, 9.544, 19.409], [0.334, 1.504, 16.512], [8.012, 7.981, 23.405], [4.389, 1.128, 18.023], [6.258, 5.315, 22.304], [2.758, 5.316, 22.31], [4.651, 6.918, 19.682], [1.706, 10.26, 16.396], [1.01, 7.983, 23.41], [9.757, 1.436, 23.776], [0.362, 0.397, 12.99], [8.141, 0.904, 18.152], [4.871, 3.535, 17.216], [9.759, 5.318, 22.311], [8.013, 6.727, 21.823], [7.723, 0.221, 16.311], [9.363, 0.193, 20.242], [6.331, 0.317, 20.217], [8.01, 4.201, 22.018], [8.014, 9.449, 22.012], [3.134, 3.147, 19.912], [2.76, 6.688, 23.781], [2.741, 0.43, 20.18], [2.755, 1.433, 23.766], [1.009, 4.202, 22.023], [6.263, 6.685, 23.776], [4.81, 2.01, 19.836], [1.086, 2.086, 14.882], [4.505, 4.198, 22.013], [8.008, 2.729, 23.405], [9.757, 3.878, 23.837], [1.405, 2.227, 19.924], [7.872, 3.866, 16.028], [1.005, 6.729, 21.827], [4.266, 1.667, 13.236], [6.268, 4.862, 16.814], [6.572, 7.964, 19.84], [1.242, 2.488, 12.952], [5.541, 8.208, 16.438], [4.029, 9.425, 16.524], [9.711, 10.232, 16.415], [3.136, 10.454, 15.453], [9.588, 6.408, 12.125], [2.398, 7.856, 11.954], [10.026, 2.93, 19.852], [1.572, 9.289, 13.067], [9.937, 5.282, 14.606], [9.079, 0.436, 13.11], [10.332, 3.366, 17.04], [3.899, 1.559, 15.49], [6.338, 1.644, 16.138], [4.14, 0.868, 11.447], [7.396, 3.046, 14.264], [6.148, 1.919, 13.323], [5.922, 4.836, 14.744], [3.146, 10.371, 13.732], [1.192, 8.291, 14.707]]}, "structure_after_r2SCAN": {"cell_angstrom": [10.5, 10.5, 29.0], "elements": "Si O O Si O O Si O O O O O O O O O O O Si Si O Si O O O O Si Si O O Si O O Si Si O Si O Si Si O O O O Si Si O O O O O O O Si Si O O O Si Si Si O O Si O O O Si O O O Si O O O O Hf O O O O Hf O O O O Hf O O O O O O Hf O Hf O O Hf O O O O Hf Hf Hf Hf Hf O Hf Hf Hf Hf O Hf Hf Hf O Hf O O O O Hf O Hf O O O O O O O O O O Hf O O Hf O Hf O O Sn Sn O Sn Sn O O Al O O O Sn O Al O O O O Sn O O O O", "tags": "00100110100011011001000010011011101100100111100001101101110010010111010111121121111211222212122221221222112121112122112211122111221212221122211211111111111111111111111", "positions_angstrom": [[9.808, 4.388, 5.958], [6.827, 3.411, 7.752], [8.992, 8.007, 15.628], [0.954, 9.727, 6.406], [6.502, 7.398, 5.41], [4.925, 6.886, 9.85], [2.964, 4.492, 9.15], [2.878, 5.903, 8.314], [8.514, 7.432, 9.773], [0.759, 0.532, 5.42], [5.803, 4.938, 5.962], [9.678, 7.114, 7.414], [3.116, 3.38, 13.164], [7.268, 7.25, 13.725], [9.866, 4.404, 7.573], [2.968, 8.309, 9.208], [8.506, 1.639, 11.845], [4.779, 7.23, 7.247], [6.358, 0.833, 6.394], [5.802, 6.523, 13.844], [8.28, 4.0, 5.564], [10.03, 7.358, 5.85], [0.396, 3.266, 5.465], [7.738, 0.859, 7.292], [6.028, 4.603, 10.258], [0.888, 8.255, 5.724], [6.811, 3.658, 6.156], [9.862, 6.883, 10.522], [1.923, 10.093, 10.86], [4.859, 0.7, 7.11], [10.397, 4.13, 9.066], [8.799, 9.504, 13.368], [6.727, 9.74, 17.499], [3.263, 0.778, 7.544], [5.921, 3.442, 9.111], [3.441, 4.924, 10.675], [3.914, 7.117, 8.59], [10.159, 9.804, 7.428], [8.062, 8.505, 14.375], [6.037, 6.415, 6.605], [4.265, 3.652, 8.571], [0.197, 4.222, 12.414], [6.752, 2.236, 9.896], [1.513, 3.784, 9.023], [4.919, 5.623, 10.87], [0.844, 1.93, 6.27], [7.196, 6.24, 7.764], [6.655, 10.052, 5.412], [10.175, 5.834, 5.284], [1.748, 2.116, 11.08], [10.351, 5.535, 9.845], [2.39, 1.992, 6.833], [0.468, 8.03, 10.206], [2.781, 0.997, 10.625], [7.415, 8.677, 5.807], [5.248, 6.082, 12.389], [9.355, 3.145, 9.821], [3.187, 0.986, 9.099], [9.21, 0.554, 7.939], [8.287, 7.394, 8.182], [8.336, 1.946, 10.286], [6.299, 2.237, 5.549], [8.869, 8.301, 5.162], [1.987, 8.481, 10.473], [10.222, 1.77, 7.47], [8.153, 4.555, 12.992], [4.89, 7.533, 14.73], [4.796, 2.382, 16.601], [7.6, 8.695, 7.449], [8.922, 0.605, 9.517], [2.43, 9.941, 7.074], [9.623, 5.244, 13.038], [2.612, 6.699, 19.866], [8.582, 1.708, 14.627], [3.917, 9.162, 19.09], [6.188, 9.779, 23.754], [9.583, 5.45, 16.494], [1.306, 1.748, 18.131], [2.69, 9.782, 23.756], [7.88, 6.071, 17.745], [9.07, 8.591, 19.131], [8.206, 2.551, 19.712], [6.873, 9.489, 15.053], [4.434, 7.377, 21.752], [6.398, 3.481, 19.324], [0.273, 6.886, 17.468], [4.433, 3.379, 23.328], [9.686, 7.34, 23.713], [0.936, 10.101, 21.943], [2.686, 4.527, 23.766], [5.25, 6.929, 17.54], [6.184, 2.086, 23.699], [6.114, 6.072, 20.137], [2.687, 0.716, 22.223], [0.929, 2.131, 21.743], [6.188, 0.717, 22.226], [4.432, 2.126, 21.742], [1.187, 9.115, 18.404], [9.688, 0.721, 22.229], [9.688, 9.784, 23.761], [9.731, 6.236, 20.125], [4.437, 10.099, 21.937], [7.937, 2.13, 21.747], [4.438, 8.633, 23.333], [7.892, 6.996, 19.603], [0.756, 7.407, 19.427], [0.934, 3.379, 23.333], [2.702, 10.489, 18.32], [6.181, 4.528, 23.756], [0.221, 8.842, 16.449], [7.681, 10.083, 19.347], [0.236, 1.878, 16.423], [7.939, 8.633, 23.334], [4.31, 1.555, 17.932], [6.185, 5.967, 22.232], [2.685, 5.968, 22.238], [4.591, 7.438, 19.628], [1.636, 10.664, 16.368], [0.937, 8.635, 23.338], [9.684, 2.088, 23.704], [0.386, 0.643, 13.03], [8.073, 1.385, 18.046], [4.735, 3.935, 17.059], [9.686, 5.97, 22.239], [7.94, 7.379, 21.751], [7.657, 0.596, 16.262], [9.272, 0.777, 20.164], [6.278, 0.954, 20.141], [7.937, 4.853, 21.946], [7.94, 10.102, 21.941], [3.029, 3.672, 19.731], [2.687, 7.34, 23.709], [2.684, 1.014, 20.111], [2.682, 2.086, 23.694], [0.936, 4.854, 21.951], [6.19, 7.337, 23.704], [4.702, 2.553, 19.705], [1.08, 2.444, 14.841], [4.432, 4.85, 21.941], [7.935, 3.381, 23.333], [9.684, 4.53, 23.765], [1.293, 2.763, 19.793], [7.861, 4.217, 16.094], [0.932, 7.382, 21.755], [4.29, 1.869, 13.168], [6.24, 5.204, 16.887], [6.477, 8.521, 19.806], [1.277, 2.713, 12.9], [5.483, 8.568, 16.337], [3.936, 9.73, 16.492], [9.62, 10.565, 16.384], [3.056, 10.747, 15.4], [9.64, 6.606, 12.106], [2.322, 7.977, 11.997], [9.906, 3.488, 19.746], [1.548, 9.492, 13.041], [9.973, 5.576, 14.59], [9.104, 0.71, 13.144], [10.353, 3.768, 16.986], [3.867, 1.829, 15.386], [6.281, 2.064, 16.04], [4.186, 1.018, 11.41], [7.334, 3.396, 14.323], [6.14, 2.304, 13.264], [5.939, 5.171, 14.794], [3.127, 10.579, 13.687], [1.157, 8.632, 14.753]]}, "run_times": ["melt and quench of 2 cells with the learned potential PET-MAD, 64 runs (167 atoms): 3,048 to 6,376 s each on 4 vCPUs (AMD EPYC, Intel Xeon).", "r²SCAN relaxation, 128 runs (167 atoms): 121 to 1,069 s each on 16 vCPUs (AMD EPYC, Intel Xeon).", "HSE06 single point, 2 runs (167 atoms): 649 to 962 s each on 16 vCPUs (Intel Xeon)."]}